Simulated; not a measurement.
{"formula": "WRh5Pt6", "space_group": "Immm", "property": "relaxed structure and formation energy", "method": {"name": "r²SCAN", "program": "dft", "known_error": "On alloys and other crystals with few anions or none in our tests, it missed measured formation enthalpies by 0.05 eV per atom and volumes by 1.5% on average. Its competing phases and elements may have used any of our builds. Put on one zero, their energies agreed within 0.13 meV per atom in nine of ten, but about one magnetic run in fifty ended in another state."}, "notes": ["A learned potential took the relaxation's first steps, and DFT finished it. No distortion of lower symmetry was looked for, except any that an order of spins or orbitals brings, so the crystal may be unstable against one.", "The values with spin–orbit coupling rest on a further run, with no atom moved. All the others leave it out.", "The hull is built from a list of measured and predicted phases of these elements, in the same method. Most of those were relaxed by a learned potential and then loosely by DFT, which in a few left the potential's cell as it was.", "In our tests the cohesive energies of 22 transition metals missed by 0.4 eV per atom on average, and a compound carries its elements' errors in proportion.", "The states at the Fermi level are averaged over about 0.1 eV.", "A label such as Rh1 counts that element's sites, in the structure's order.", "The formation energy is relative to bcc W, fcc Rh and fcc Pt.", "Our list of phases has no other structure of this formula, so none was compared."], "values": {"formation_energy_eV_per_atom": -0.137, "energy_above_hull_meV_per_atom": 41, "cohesive_energy_eV_per_atom": 5.91, "band_gap_eV": 0.0, "states_at_fermi_level_per_eV_per_atom": 1.18, "unenhanced_sommerfeld_coefficient_mJ_per_K2_per_mol_of_atoms": 2.77, "density_g_per_cm3": 17.68, "volume_Å3_per_atom": 14.63, "magnetic_order": "none", "formation_energy_with_spin_orbit_eV_per_atom": -0.137, "band_gap_with_spin_orbit_eV": 0.0, "states_at_fermi_level_with_spin_orbit_per_eV_per_atom": 1.09, "dimensions_of_bonding": 3, "is_polar": false, "nearest_neighbours_Å": {"Rh–Pt": 2.67, "Rh–Rh": 2.69, "W–Rh": 2.69, "Pt–Pt": 2.73}, "neighbours": {"W": "4 Rh at 2.69 Å and 8 Pt (4 at 2.72 and 4 at 2.74 Å) [cuboctahedron]", "Rh1": "4 Rh at 2.69 Å and 8 Pt (4 at 2.77 and 4 at 2.78 Å) [cuboctahedron]", "Rh2": "4 Rh (2 at 2.69 and 2 at 2.84 Å) and 8 Pt (2 at 2.73, 4 at 2.76 and 2 at 2.78 Å) [cuboctahedron]", "Rh3": "8 Pt (2 at 2.67, 4 at 2.73 and 2 at 2.81 Å), 2 W at 2.69 Å and 2 Rh at 2.84 Å [cuboctahedron]", "Pt1": "6 Rh (2 at 2.67, 2 at 2.73 and 2 at 2.78 Å), 2 W at 2.72 Å and 4 Pt at 2.74 Å [cuboctahedron]", "Pt2": "4 Pt (2 at 2.73 and 2 at 2.74 Å), 7 Rh at 2.73 to 2.81 Å and 1 W at 2.74 Å [cuboctahedron]"}, "shortest_distances_of_other_pairs_Å": {"W–W": 3.87}, "lowest_mixture_of_other_formulas": [{"formula": "WRh2Pt6", "space_group": "P4_2/mnm", "share_of_atoms": 0.75, "formation_energy_eV_per_atom": -0.237, "structure_is_by_analogy": true}, {"formula": "Rh", "share_of_atoms": 0.25}], "energy_above_that_mixture_meV_per_atom": 41}, "structure": {"cell": {"a": 3.866, "b": 7.812, "c": 11.622}, "sites": [["W", "2a", 0, 0, 0], ["Rh", "2d", 0.5, 0, 0.5], ["Rh", "4i", 0, 0, 0.3393], ["Rh", "4j", 0.5, 0, 0.1607], ["Pt", "4h", 0, 0.255, 0.5], ["Pt", "8l", 0, 0.2473, 0.167]], "relaxed_in": "r²SCAN", "before_relaxation": {"source": "a calculated one from the Alexandria database", "space_group": "Immm", "cell": {"a": 3.904, "b": 7.884, "c": 11.707}, "sites": [["W", "2a", 0, 0, 0], ["Rh", "2d", 0.5, 0, 0.5], ["Rh", "4i", 0, 0, 0.3389], ["Rh", "4j", 0.5, 0, 0.1614], ["Pt", "4h", 0, 0.2555, 0.5], ["Pt", "8l", 0, 0.2471, 0.1668]]}}, "notes_on_the_results": {"notes": ["No lower state came from starting with parallel or opposed spins."]}, "run_times": {"relaxation_and_ground_state": ["The learned potential PET-MAD, first guess at the structure, which DFT may not use (12 atoms): 10 s on 4 vCPUs (Intel Xeon).", "r²SCAN single point, 18 runs (12 atoms): from 10 s (288 k-points, light settings) to 73 s (189 k-points, spin-polarised, light settings) on 4 vCPUs, summing to 14 min.", "r²SCAN single point, 6 runs: from 10 s (12 atoms, 540 k-points) to 52 s (24 atoms, 144 k-points, spin-polarised, light settings) on 16 vCPUs, summing to 3.3 min.", "r²SCAN relaxation (12 atoms, 288 k-points, 5 steps): 9 s on 16 vCPUs (AMD EPYC).", "r²SCAN single point with band energies (12 atoms, 288 k-points, bands at 192 k-points): 17 s on 16 vCPUs (AMD EPYC).", "r²SCAN single point with density of states (12 atoms, 135 k-points, 1,080-point k-mesh for the density of states): 11 s on 16 vCPUs (AMD EPYC).", "r²SCAN+SOC single point with density of states (12 atoms, 135 k-points, 1,080-point k-mesh for the density of states): 31 s on 16 vCPUs (AMD EPYC).", "Together these used 2.1 vCPU-hours."]}}